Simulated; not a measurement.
{"formula": "In2TiO5", "space_group": "Cmcm", "property": "Bader charges", "method": {"name": "r²SCAN, with Bader's analysis of the density", "program": "our DFT code", "known_error": "In our tests on over 100 crystals, our DFT code's and VASP's mean charges of an element differed by 0.01 e in the median, and by about 0.3 e at most, in perchlorates, where our DFT code's match a calculation with all the electrons."}, "notes": ["Sites are numbered by element in the order of the structure's list, and are given only where an element's atoms differ by 0.05 e or more.", "A Bader charge is not an oxidation state: in a salt it's usually smaller, and in an alloy it also counts how the atoms share the space.", "Our own script averages the atoms' charges, and gives any maximum of the density on a bond between two like atoms of a non-metal or metalloid to those atoms.", "The remaining notes are on the crystal's structure and ground state.", "In a wide-gap oxide of Ti, V, Nb, Ta, Mo or W, the gap in r²SCAN is typically 0 to 15% below the measured edge of absorption, by our tests."], "caution": "The crystal's structure or ground state is in some doubt; see the notes after the results.", "values": {"mean_charges_e": {"In": 1.99, "Ti": 2.36, "O": -1.27}, "charges_of_unlike_sites_e": {"O1": -1.28, "O2": -1.22, "O3": -1.31}, "mean_basin_volumes_Å3": {"In": 12.4, "Ti": 7.3, "O": 14.9}}, "structure": {"cell": {"a": 3.903, "b": 10.607, "c": 10.314}, "sites": [["In", "8f", 0, 0.1411, 0.0684], ["Ti", "4c", 0, 0.829, 0.25], ["O", "4c", 0, 0.2719, 0.25], ["O", "8f", 0, 0.05, 0.6221], ["O", "8f", 0, 0.2974, 0.5892]], "relaxed_in": "r²SCAN", "starting_structure": "a calculated one from the Open Quantum Materials Database"}, "ground_state": {"method": "r²SCAN", "program": "our DFT code", "energy_above_hull_meV_per_atom": 66, "magnetic_order": "none"}, "notes_on_the_results": {"notes": ["The remaining notes are on the crystal's structure and ground state.", "Another structure of this formula, one from the Materials Project in space group Pnma, lies 65 meV per atom below the crystal."]}, "run_times": {"this_property": ["Our DFT code, r²SCAN single point with Bader charges (16 atoms, 180 k-points): 22 s on 4 vCPUs (AMD EPYC)."]}}